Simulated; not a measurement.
{"formula": "Ta4Nb2Mo", "space_group": "P-1", "property": "plasma frequency and Fermi velocity", "method": {"name": "r²SCAN", "program": "The DFT code and BoltzTraP2 26.3.1", "known_error": "In our tests on 28 metals, its plasma frequencies missed the measured ones by 13% in the median and were mostly too high, most of all in the magnets Fe and FeSn, at 1.7 and 2.6 times the measured."}, "notes": ["The sums over the Fermi surface are at 300 K, without spin–orbit coupling. The plasma frequency is Drude's, unscreened. All electrons are taken to have one mean free path λ, which isn't calculated. Correlations that make electrons heavier are left out."], "caution": "Some of these results are doubtful; see the notes after them.", "values": {"plasma_frequency_eV": 6.38, "rms_fermi_velocity_1e5_m_per_s": 5.02, "resistivity_times_mean_free_path_1e-16_ohm_m2": 6.74, "lowest_plasma_frequency_eV": 6.1, "highest_plasma_frequency_eV": 6.59, "resistivity_times_mean_free_path_along_best_axis_1e-16_ohm_m2": 6.46, "resistivity_times_mean_free_path_along_worst_axis_1e-16_ohm_m2": 7.12}, "structure": {"cell": {"a": 2.868, "b": 7.072, "c": 7.144, "alpha": 118.25, "beta": 97.38, "gamma": 97.5}, "sites": [["Ta", "2i", 0.1304, 0.5778, 0.8612], ["Ta", "2i", 0.2809, 0.1403, 0.7169], ["Nb", "2i", 0.4479, 0.7141, 0.5732], ["Mo", "1a", 0, 0, 0]], "relaxed_in": "r²SCAN", "starting_structure": "a calculated one from the Alexandria database"}, "ground_state": {"method": "r²SCAN", "program": "dft", "energy_above_hull_meV_per_atom": 38, "magnetic_order": "none"}, "notes_on_the_results": {"notes": ["The plasma frequency is 6.59 eV at 18° from the normal to the ab plane, 6.43 at 16° from b and 6.10 at 17° from a, with a root mean square of 6.38. On their own k-mesh, these sums have 1.09 states per eV and atom at the Fermi level.", "The resistivity times λ is 6.46 × 10⁻¹⁶ Ω m² at 17° from [101], 6.68 at 19° from [011] and 7.12 at 36° from [11−1], with a harmonic mean of 6.74.", "A check of the slopes at some points suggests that the interpolation makes the plasma frequency about 3% too low."]}, "run_times": {"this_property": ["r²SCAN single point with band energies, 23 runs (7 atoms, 420 k-points): from 10 s (bands at 338 k-points) to 56 s (bands at 1,699 k-points) on 16 vCPUs, summing to 9.6 min.", "BoltzTraP2, band interpolation and Boltzmann transport, 3 runs (7 atoms, 9 bands): from 12 s (338 irreducible k-points) to 56 s (2,705 irreducible k-points) on 4 vCPUs (Intel Xeon), summing to 91 s.", "BoltzTraP2, band interpolation and Boltzmann transport, 2 runs (7 atoms, 9 bands): 2.5 min (7,868 irreducible k-points) and 12 min (16,994 irreducible k-points) on 32 vCPUs (AMD EPYC).", "Together these used 10 vCPU-hours."]}}